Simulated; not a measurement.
{"formula": "CaB4O7", "space_group": "Pmn2_1", "property": "point defect", "of": {"defect": "Si on B's site", "site": ["B", "4b", 0.1206, 0.6731, 0.4933]}, "method": {"name": "HSE06 supercell at one k-point, with the atoms held where r²SCAN left them after a search in PBEsol, and corrected for its size", "program": "VASP 6.6.1, with our DFT code for the band gap and the permittivities, and pydefect 0.10.1 for the correction"}, "notes": ["Only the nearest neighbours are listed, so longer bonds may be left out.", "The remaining notes are on the crystal's structure and ground state.", "A real form can lie above another if it is made at high pressure or temperature. DFT can also misrank two forms, as r²SCAN puts rutile above anatase, and hcp Co above bcc.", "The gap in r²SCAN is typically 20 to 30% too narrow, by our tests."], "caution": "Some of these results are doubtful; see the notes after them.", "structure": {"cell": {"a": 10.583, "b": 4.367, "c": 4.192}, "sites": [["Ca", "2a", 0, 0.1955, 0], ["B", "4b", 0.1206, 0.6731, 0.4933], ["B", "4b", 0.2493, 0.8218, 0.0164], ["O", "2a", 0, 0.7831, 0.6033], ["O", "4b", 0.1336, 0.7229, 0.1529], ["O", "4b", 0.1378, 0.3522, 0.5704], ["O", "4b", 0.2251, 0.8629, 0.6571]], "relaxed_in": "r²SCAN", "starting_structure": "a calculated one from the Materials Project"}, "values": {"host_band_gap_eV": 8.59, "stable_charges": [1, -1, -3], "transition_levels": [{"charges": "+1/-1", "above_valence_band_eV": 6.01, "below_conduction_band_eV": 2.58}, {"charges": "-1/-3", "above_valence_band_eV": 7.15, "below_conduction_band_eV": 1.44}]}, "ground_state": {"method": "r²SCAN", "program": "our DFT code", "energy_above_hull_meV_per_atom": 6, "magnetic_order": "none"}, "notes_on_the_results": {"notes": ["Charges from +1 to −3 were calculated, in a supercell of 120 atoms whose images lie 9.5 Å apart. There, at one mean-value k-point, away from Γ, VASP relaxed 21 defect structures with PBEsol, and then, with r²SCAN, the best at each charge that the defect held. A relaxation stops, often at its first step in the second functional, once it is predicted to gain under 4 meV more in the first or 8 meV in the second, and that gain is counted. One that runs out of steps may have up to 50 meV left. The size correction (after Kumagai and Oba) uses a static permittivity of 9.9 to 13.5 by axis. Of two sites it is on the one that is lowest at a charge of +1, by 0.27 eV in PBEsol. Its other charges were started only there, and on another site its levels may differ.", "VASP then ran HSE06 on five of the defect's structures and on the perfect cell, with the atoms held. Those are the states that were stable in r²SCAN or might become so, and the hybrid hasn't tested any other charge. The valence-band top is the perfect cell's highest level, moved by r²SCAN's step from its k-point to the true top, and the gap of 8.6 eV is HSE06's by our DFT code.", "As the Fermi level rises through the gap, the defect's charge goes from +1 to −1, then −3. (+1/−1) lies 6.01 eV above the valence-band top and 2.58 eV below the conduction-band bottom. It takes more than one electron at once (negative U), and there the charge 0 lies 0.67 eV higher. (−1/−3) lies 7.15 eV above the valence-band top and 1.44 eV below the conduction-band bottom. It takes more than one electron at once (negative U), and there the charge −2 lies 1.05 eV higher.", "Counting from the valence-band top, the study from r²SCAN's energies, in the same gap, has (+1/−1) at 6.08 eV; (−1/−3) at 7.09 eV.", "At a charge of +1, it has 4 O at 1.58 to 1.64 Å, where B had 4 O at 1.44 to 1.54 Å. At a charge of −1, it has 3 O at 1.64 to 1.71 Å, where B had 4 O at 1.44 to 1.54 Å (of which 1 O is now 2.84 Å away), and lies 1.0 Å off the site. At a charge of −3, it has 3 O at 1.72 to 1.77 Å and 2 B at 1.90 to 1.94 Å, where B had 4 O at 1.44 to 1.54 Å (of which 1 O is now 2.24 Å away), and lies 0.6 Å off the site, and one O atom has moved 1.1 Å off its site.", "HSE06 often makes so wide a gap too narrow, by a few tenths of an eV or, in the widest, by over 2 eV, so levels may lie further from one edge or both than is given, and one just inside the true gap may be missed.", "The remaining notes are on the crystal's structure and ground state.", "The crystal lies 6 meV per atom above another structure of this formula, one from the Materials Project in space group P2_1/c."], "on_the_method": {"known_error": "Twenty donors' levels were 0.13 eV from measured ones on average, but the eight deeper than 0.1 eV were 0.3 off and the worst 1.2."}}, "run_times": {"this_property": ["Our DFT code, r²SCAN single point (24 atoms, 60 k-points): 12 s on 4 vCPUs (AMD EPYC).", "Our DFT code, HSE06 single point with band energies (24 atoms, 36 k-points, bands at 2 k-points): 41 s on 16 vCPUs (AMD EPYC).", "Our DFT code, r²SCAN single point with band energies (24 atoms, 147 k-points, bands at 4 k-points): 20 s on 4 vCPUs (AMD EPYC).", "Our DFT code, r²SCAN DFPT Γ-point phonons, permittivity and Born charges with their ground state (24 atoms, 60 k-points, further k-points of its own for the field's response): 46 s on 16 vCPUs (AMD EPYC).", "pydefect, finite-size charge corrections, 27 runs: 2 to 3 s each on 4 vCPUs (AMD EPYC), summing to 66 s.", "Its runs, timed or not, include those on the perfect crystal, and the semilocal search for the defect's structures."]}}